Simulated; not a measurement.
{"formula": "C12H11Cl2N3Zn", "space_group": "P-1", "property": "relaxed structure and formation energy", "method": {"name": "r²SCAN+rVV10", "program": "dft", "known_error": "On molecular and organic crystals with hydrogen in our tests, none with a Hubbard U, it put 14 formation energies 0.1 eV per atom below their measured enthalpies, and made volumes 5% too small, on average. Its competing phases and elements may have used any of our builds. Put on one zero, their energies agreed within 0.13 meV per atom in nine of ten, but about one magnetic run in fifty ended in another state."}, "notes": ["The hull is built from a list of measured and predicted phases of these elements, in the same method. Most of those were relaxed by a learned potential and then loosely by DFT, which in a few left the potential's cell as it was.", "The formation energy leaves out zero-point energy, which matters with so much hydrogen, and in our tests those of compounds rich in N–H bonds lay 0.06 to 0.19 eV per atom below their measured enthalpies.", "The cohesive energy is relative to free atoms, and not to free molecules.", "An organic compound can lie far above the hull and still keep, since its bonds change only over high barriers.", "The groups are judged by their atoms' distances, and leave out bonds to metals.", "A label such as C1 counts that element's sites, in the structure's order.", "The formation energy is relative to hcp Zn, graphite, N₂ molecules, H₂ molecules and Cl₂ molecules.", "Our list of phases has no other structure of this formula, so none was compared."], "caution": "Some of these results are doubtful; see the notes after them.", "structure": {"cell": {"a": 7.183, "b": 8.918, "c": 10.09, "alpha": 85.18, "beta": 83.15, "gamma": 75.79}, "sites": [["Zn", "2i", 0.2231, 0.1121, 0.257], ["C", "2i", 0.0157, 0.6873, 0.2485], ["C", "2i", 0.0328, 0.2676, 0.986], ["C", "2i", 0.0481, 0.6367, 0.1171], ["C", "2i", 0.0937, 0.16, 0.7303], ["C", "2i", 0.1488, 0.1188, 0.9636], ["C", "2i", 0.1743, 0.0658, 0.8334], ["C", "2i", 0.3362, 0.8918, 0.066], ["C", "2i", 0.4031, 0.4099, 0.6981], ["C", "2i", 0.415, 0.8127, 0.1853], ["C", "2i", 0.4395, 0.8227, 0.4112], ["C", "2i", 0.4485, 0.3281, 0.5826], ["C", "2i", 0.4728, 0.3388, 0.8156], ["N", "2i", 0.0858, 0.593, 0.3519], ["N", "2i", 0.2304, 0.0321, 0.0718], ["N", "2i", 0.3732, 0.8919, 0.2982], ["H", "2i", 0.0056, 0.307, 0.087], ["H", "2i", 0.0739, 0.6352, 0.4434], ["H", "2i", 0.1382, 0.5221, 0.0986], ["H", "2i", 0.1122, 0.1177, 0.6307], ["H", "2i", 0.1735, 0.4877, 0.3339], ["H", "2i", 0.2578, 0.95, 0.812], ["H", "2i", 0.3147, 0.5275, 0.6961], ["H", "2i", 0.3705, 0.8297, 0.9747], ["H", "2i", 0.3993, 0.3781, 0.4878], ["H", "2i", 0.4008, 0.8892, 0.4997], ["H", "2i", 0.4422, 0.3979, 0.9082], ["Cl", "2i", 0.0543, 0.793, 0.6262], ["Cl", "2i", 0.4152, 0.279, 0.2375]], "relaxed_in": "r²SCAN+rVV10", "before_relaxation": {"source": "a measured one from the Crystallography Open Database", "space_group": "P-1", "cell": {"a": 7.5, "b": 9.117, "c": 10.186, "alpha": 84.36, "beta": 82.27, "gamma": 74.19}, "sites": [["Zn", "2i", 0.2203, 0.1154, 0.2557], ["C", "2i", 0.016, 0.6897, 0.2488], ["C", "2i", 0.036, 0.2673, 0.9822], ["C", "2i", 0.0458, 0.638, 0.121], ["C", "2i", 0.0927, 0.1607, 0.7316], ["C", "2i", 0.1477, 0.1211, 0.961], ["C", "2i", 0.1732, 0.0681, 0.8341], ["C", "2i", 0.327, 0.8956, 0.0656], ["C", "2i", 0.4088, 0.4047, 0.7008], ["C", "2i", 0.409, 0.8146, 0.1844], ["C", "2i", 0.4369, 0.8237, 0.4075], ["C", "2i", 0.4516, 0.3248, 0.5885], ["C", "2i", 0.4799, 0.334, 0.8174], ["N", "2i", 0.0896, 0.597, 0.3533], ["N", "2i", 0.2285, 0.0342, 0.0716], ["N", "2i", 0.3683, 0.8933, 0.2956], ["H", "2i", 0.0155, 0.3027, 0.067], ["H", "2i", 0.0698, 0.6306, 0.4314], ["H", "2i", 0.104, 0.545, 0.101], ["H", "2i", 0.1105, 0.1236, 0.6476], ["H", "2i", 0.1555, 0.5052, 0.3408], ["H", "2i", 0.2452, 0.9694, 0.8188], ["H", "2i", 0.311, 0.502, 0.696], ["H", "2i", 0.3464, 0.8467, 0.9869], ["H", "2i", 0.4059, 0.3704, 0.5098], ["H", "2i", 0.4088, 0.8768, 0.4843], ["H", "2i", 0.47, 0.39, 0.903], ["Cl", "2i", 0.0528, 0.7913, 0.632], ["Cl", "2i", 0.41, 0.2708, 0.2376]]}}, "values": {"formation_energy_eV_per_atom": -0.18, "energy_above_hull_meV_per_atom": 186, "cohesive_energy_eV_per_atom": 4.9, "band_gap_eV": 1.47, "gap_is_direct": false, "least_direct_gap_eV": 1.53, "density_g_per_cm3": 1.78, "volume_Å3_per_atom": 10.71, "magnetic_order": "none", "covalent_groups_of_non_metals_per_formula_unit": {"C12H11N3": 1}, "dimensions_of_bonding": 0, "is_polar": false, "nearest_neighbours_Å": {"N–H": 1.01, "C–H": 1.08, "C–N": 1.3, "Zn–N": 2.03, "Zn–Cl": 2.2}, "neighbours": {"Zn": "2 N at 2.03 and 2.05 Å and 2 Cl at 2.20 and 2.25 Å [ZnN₂Cl₂, with angles of 83 to 121°]", "C1, C5 and C9": "1 N at 1.35 to 1.39 Å and 2 C at 1.39 to 1.45 Å", "C2, C3, C4, C6, C8, C11 and C12": "1 H at 1.08 to 1.09 Å and 2 C at 1.37 to 1.41 Å (C–C–C 119 to 121°)", "C7 and C10": "1 H at 1.08 to 1.09 Å, 1 N at 1.30 to 1.33 Å and 1 C at 1.39 to 1.45 Å (N–C–C 119 to 122°)", "N1": "2 H at 1.01 Å (119° apart) and 1 C at 1.35 Å", "N2 and N3": "2 C at 1.30 to 1.39 Å (119 to 124° apart) and 1 Zn at 2.03 to 2.05 Å", "H1, H3, H4, H6, H7, H8, H9, H10 and H11": "1 C at 1.08 to 1.09 Å", "H2 and H5": "1 N at 1.01 Å, facing 1 Cl at 2.38 to 2.40 Å (N–H···Cl 164 to 165°)", "Cl1 and Cl2": "1 Zn at 2.20 to 2.25 Å"}, "lowest_mixture_of_other_formulas": [{"formula": "C", "share_of_atoms": 0.397}, {"formula": "Zn(NH3)2Cl2", "space_group": "Ima2", "share_of_atoms": 0.19, "formation_energy_eV_per_atom": -0.771, "structure_is_by_analogy": true}, {"formula": "Zn2(NH3)2(NH2)3Cl", "space_group": "P2_12_12", "share_of_atoms": 0.172, "formation_energy_eV_per_atom": -0.512, "structure_is_from": "OQMD"}, {"formula": "NH4Cl", "space_group": "P-43m", "share_of_atoms": 0.155, "formation_energy_eV_per_atom": -0.706, "structure_is_from": "the Materials Project"}, {"formula": "CH4", "space_group": "I-43m", "share_of_atoms": 0.086, "formation_energy_eV_per_atom": -0.258, "structure_is_from": "the Materials Project"}], "energy_above_that_mixture_meV_per_atom": 186}, "measured": ["Measured at an unlisted temperature: a = 7.500 Å, b = 9.117 Å, c = 10.186 Å, α = 84.36°, β = 82.27° and γ = 74.19° (Shi et al., Acta Crystallographica E, 2010; COD 2225897). The relaxed volume is 6.3% smaller. In the measured cell, the relaxed fractional coordinates put every atom but H within 0.10 Å of its measured place, and every H within 0.29 Å. A measured place of H is often rough, above all where it was found with X-rays, which hardly see H and put it too near the atom that it is bonded to."], "notes_on_the_results": {"notes": ["DFT reaches this structure both by itself and after a learned potential has taken the relaxation's first steps. No distortion of lower symmetry was looked for, except any that an order of spins or orbitals brings, so the crystal may be unstable against one.", "Its volume ends 6% smaller than in the measured structure from which it began. The calculation leaves out thermal and zero-point expansion.", "The strongest bonds, judged by their lengths, form separate ZnC₁₂N₃H₁₁Cl₂ groups, and the shortest contact between those is H–H at 2.36 Å. Between atoms other than H it is C–N at 3.25 Å.", "No moments survive from a start with parallel spins.", "The band gap is indirect, from the zone-boundary point k = (0.5, 0.5, 0.5) to the zone-boundary point k = (0, 0.5, 0). The least direct gap lies at the zone-boundary point k = (0, 0.5, 0.5). Here k is in the reciprocal axes of the conventional cell.", "In our tests on crystals of molecules, so narrow a gap in r²SCAN+rVV10 was typically 25 to 40% narrower than HSE06's, which may itself be too narrow."]}, "run_times": {"relaxation_and_ground_state": ["The learned potential PET-MAD, first guess at the structure, which DFT may not use (58 atoms): 17 s on 4 vCPUs (Intel Xeon).", "r²SCAN+rVV10 single point, 2 runs (58 atoms, 18 k-points, spin-polarised): 15 s each on 16 vCPUs (AMD EPYC).", "r²SCAN+rVV10 relaxation, 4 runs (58 atoms): from 16 s (18 k-points, 2 steps) to 41 s (72 k-points, 2 steps) on 16 vCPUs, summing to 1.9 min.", "r²SCAN+rVV10 single point with band energies, 3 runs (58 atoms, 18 k-points): from 15 s (bands at 15 k-points) to 43 s (bands at 96 k-points) on 16 vCPUs (Intel Xeon), summing to 91 s.", "Together these used 64 vCPU-minutes."]}}